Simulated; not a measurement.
{"formula": "CaAgAl4", "space_group": "Cmcm", "property": "plasma frequency and Fermi velocity", "method": {"name": "r²SCAN", "program": "The DFT code and BoltzTraP2 26.3.1", "known_error": "In our tests on 28 metals, its plasma frequencies missed the measured ones by 13% in the median and were mostly too high, most of all in the magnets Fe and FeSn, at 1.7 and 2.6 times the measured."}, "notes": ["BoltzTraP2 interpolated the bands from 1122 irreducible k-points. The sums over the Fermi surface are at 300 K, without spin–orbit coupling. The plasma frequency is Drude's, unscreened. All electrons are taken to have one mean free path λ, which isn't calculated. Correlations that make electrons heavier are left out."], "values": {"plasma_frequency_eV": 4.37, "rms_fermi_velocity_1e5_m_per_s": 8.11, "resistivity_times_mean_free_path_1e-16_ohm_m2": 22.2, "lowest_plasma_frequency_eV": 3.32, "highest_plasma_frequency_eV": 5.56, "resistivity_times_mean_free_path_along_best_axis_1e-16_ohm_m2": 14.6, "resistivity_times_mean_free_path_along_worst_axis_1e-16_ohm_m2": 34.5}, "structure": {"cell": {"a": 4.244, "b": 15.76, "c": 6.946}, "sites": [["Ca", "4c", 0, 0.3789, 0.25], ["Ag", "4c", 0, 0.7302, 0.25], ["Al", "4a", 0, 0, 0], ["Al", "4c", 0, 0.5677, 0.25], ["Al", "8f", 0, 0.1742, 0.0566]], "relaxed_in": "r²SCAN", "starting_structure": "a calculated one from the Alexandria database"}, "ground_state": {"method": "r²SCAN", "program": "dft", "energy_above_hull_meV_per_atom": 68, "magnetic_order": "none"}, "notes_on_the_results": {"notes": ["The plasma frequency is 5.56 eV along a, 3.93 along c and 3.32 along b, with a root mean square of 4.37. On their own k-mesh, these sums have 0.22 states per eV and atom at the Fermi level.", "The resistivity times λ is 14.6 × 10⁻¹⁶ Ω m² along a, 26.5 along c and 34.5 along b, with a harmonic mean of 22.2."]}, "run_times": {"this_property": ["r²SCAN single point with band energies, 7 runs (12 atoms, 216 k-points): from 8 s (bands at 80 k-points) to 23 s (bands at 1,122 k-points) on 16 vCPUs (AMD EPYC), summing to 87 s.", "BoltzTraP2, band interpolation and Boltzmann transport, 4 runs (12 atoms, 7 bands): from 7 s (192 irreducible k-points) to 10 s (1,122 irreducible k-points) on 4 vCPUs (AMD EPYC), summing to 34 s.", "Together these used 25 vCPU-minutes."]}}